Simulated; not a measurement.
{"formula": "MgTi2O2(PO4)2", "space_group": "P2_1/c", "property": "point defect", "of": {"defect": "interstitial Mg"}, "method": {"name": "HSE06 supercell at one k-point, with the atoms held where r²SCAN left them after a search in PBEsol, and corrected for its size", "program": "VASP 6.6.1, with our DFT code for the band gap and the permittivities, and pydefect 0.10.1 for the correction", "known_error": "This sort of defect wasn't checked systematically, but donors' levels deeper than 0.1 eV were 0.3 eV from measured ones on average, and anion vacancies' 0.5 eV."}, "notes": ["Charges from +2 to 0 were calculated, in a supercell of 90 atoms whose images lie 10.4 Å apart. There, at one mean-value k-point, away from Γ, VASP relaxed six defect structures with PBEsol, and then, with r²SCAN, the best at each charge that the defect held. A relaxation stops, often at its first step in the second functional, once it is predicted to gain under 4 meV more in the first or 8 meV in the second, and that gain is counted. One that runs out of steps may have up to 50 meV left. The size correction (after Kumagai and Oba) uses a static permittivity of 8.9 to 14.2 by axis.", "Only its likeliest places were calculated, so a lower one may have been missed.", "The remaining notes are on the crystal's structure and ground state.", "In a wide-gap oxide of Ti, V, Nb, Ta, Mo or W, the gap in r²SCAN is typically 0 to 15% below the measured edge of absorption, by our tests."], "caution": "Some of these results are doubtful; see the notes after them.", "values": {"stable_charges": null, "transition_levels": null}, "structure": {"cell": {"a": 7.36, "b": 7.404, "c": 7.323, "beta": 119.47}, "sites": [["Mg", "2a", 0, 0, 0], ["Ti", "4e", 0.2665, 0.2225, 0.793], ["P", "4e", 0.2444, 0.6216, 0.9947], ["O", "4e", 0.0593, 0.7481, 0.4134], ["O", "4e", 0.2139, 0.0034, 0.3136], ["O", "4e", 0.2313, 0.1607, 1.0015], ["O", "4e", 0.2592, 0.5083, 0.1768], ["O", "4e", 0.443, 0.7336, 0.0716]], "relaxed_in": "r²SCAN", "starting_structure": "a calculated one from the Materials Project"}, "ground_state": {"method": "r²SCAN", "program": "our DFT code", "energy_above_hull_meV_per_atom": 0, "magnetic_order": "none"}, "notes_on_the_results": {"notes": ["VASP then ran HSE06 on three of the defect's structures and on the perfect cell, with the atoms held. Those are the states that were stable in r²SCAN or might become so, and the hybrid hasn't tested any other charge. The valence-band top is the perfect cell's highest level, moved by r²SCAN's step from its k-point to the true top, and the gap of 5.1 eV is HSE06's by our DFT code.", "Its levels in HSE06 aren't settled, since not every run finished soundly.", "Counting from the valence-band top, the study from r²SCAN's energies, in the same gap, has (+2/+1) at 3.41 eV; (+1/0) not settled.", "These further numbers aren't settled. HSE06 has only a state at a charge of +2, and so no level."]}, "run_times": {"this_property": ["Our DFT code, r²SCAN single point (30 atoms, 36 k-points): 15 s on 4 vCPUs (AMD EPYC).", "Our DFT code, HSE06 single point with band energies (30 atoms, 20 k-points, bands at 3 k-points): 1.8 min on 16 vCPUs (AMD EPYC).", "Our DFT code, r²SCAN single point with band energies (30 atoms, 64 k-points, bands at 4 k-points): 7 s on 16 vCPUs (AMD EPYC).", "Our DFT code, r²SCAN DFPT Γ-point phonons, permittivity and Born charges with their ground state (30 atoms, 36 k-points, further k-points of its own for the field's response): 82 s on 16 vCPUs (AMD EPYC).", "pydefect, finite-size charge corrections, 7 runs: 2 to 3 s each on 4 vCPUs (AMD EPYC), summing to 16 s.", "Its runs, timed or not, include those on the perfect crystal, and the semilocal search for the defect's structures."]}}